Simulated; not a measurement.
{"formula": "BiCu3Se4", "space_group": "Pmn2_1", "property": "lattice thermal conductivity", "of": {"temperature_K": 600}, "method": {"name": "the phonons' Boltzmann equation with three-phonon, four-phonon and isotope scattering but none by electrons, and wave-like tunnelling between branches, on forces from r²SCAN", "program": "The DFT code, phono3py 4.13 and FourPhonon 1.3, with our own scripts for the force constants", "known_error": "In our tests near 300 K, some in PBEsol, crystals that were too anharmonic for this method or had imaginary modes came out at 0.3 to 4 times the measured value."}, "notes": ["The crystal is taken as perfectly ordered, and any mixing of its elements on one kind of site, as in a solid solution, would usually lower the conductivity, and greatly if their masses differ widely.", "In r²SCAN the crystal has no gap, or one of under 0.1 eV. Heat that electrons carry, which is most of a good metal's, is left out, and so is their scattering of phonons. In our test, InAs, InSb and black phosphorus, whose calculated gaps are under 0.1 eV, came within 13% of their measured conductivities. Cu, TiC and θ-TaN came within 15% of the lattice's part in published calculations that have that scattering, but W was 4 times as high. Al was about 2 to 3.5 times as high as published even without it. TiN, HfN, TaC and NbC, which were checked for their high values, were 4 to 9 times as high as published lattice parts.", "An element's sites are numbered in the order in which the structure lists them.", "The supercells' electrons are smeared by 0.2 eV, which weakens any anomaly that comes from the Fermi surface.", "Wavevectors q are in the reciprocal axes of the conventional cell.", "The vibrations are calculated without spin–orbit coupling, which can shift them with such heavy atoms."], "caution": "Some of these results are doubtful; see the notes after them.", "values": {"conductivity_W_per_m_K": null}, "structure": {"cell": {"a": 8.025, "b": 6.895, "c": 6.744}, "sites": [["Bi", "2a", 0, 0.1674, 0], ["Cu", "2a", 0, 0.8248, 0.4987], ["Cu", "4b", 0.2493, 0.3325, 0.4941], ["Se", "2a", 0, 0.1591, 0.4188], ["Se", "2a", 0, 0.7942, 0.8508], ["Se", "4b", 0.2225, 0.6481, 0.3466]], "relaxed_in": "r²SCAN", "starting_structure": "a guess, made by putting other elements into another crystal's structure, and relaxing or resizing it with learned potentials"}, "ground_state": {"method": "r²SCAN", "program": "dft", "energy_above_hull_meV_per_atom": 47, "magnetic_order": "none"}, "notes_on_the_results": {"notes": ["The conductivity isn't settled, since in displacements as large as thermal motion's at 600 K the cubic forces are 37.7% of the harmonic ones, and we trust force constants of the lattice at rest only up to 30%. The fitted force constants give no imaginary phonon.", "Its phonons' widths are on average 8.5% of their frequencies, where we trust this perturbation theory only up to 8%. Without four-phonon scattering, whose calculated rates are unsure once they are so high, the mean width would be 4.6%. The solution itself came to 0.67 W/(m K), as a mean over directions. That and the figures below may be far off, and count as no values. In our tests, crystals that were too anharmonic mostly came out at 0.4 to 0.9 times their measured conductivities, but CuI at 4 times. The force constants were fitted to the forces in 86 randomly displaced supercells, without the long-range forces of Born charges, which need a gap.", "By direction, the solution came to 0.71 W/(m K) along a, 0.58 along b and 0.72 along c.", "The heat capacity is 1.76 MJ/(m³ K). In displacements as large as classical thermal motion's, the cubic forces are 38% of the harmonic ones. The strongest bonds set that figure, which says little of a loosely held atom. Over all the modes, most of which carry little heat, the phonons' widths are on average 8.5% of their frequencies, and would be 4.6% without four-phonon scattering. Four-phonon collisions make 24% of the scattering of those that carry the heat.", "Half of the heat is carried by phonons below 30 cm⁻¹, and nine tenths below 100, in a spectrum that reaches 210. Half is carried by free paths of over 4.9 nm, in modes that hold 1.4% of the heat capacity. Half is carried by phonons that are faster than 1.4 km/s, and half by those that live longer than 4.8 ps. These medians follow whichever modes still carry the heat, so more scattering can raise them.", "By frequency, in steps of 20 cm⁻¹ from zero, the shares of the heat are 24, 35, 10, 10, 11 and 6%, with 4% above 120. By branch, counted from the lowest at each wavevector, the first 6 carry 16, 19, 14, 7, 2 and 2%, and the other 42 together 38%.", "These are the 8 modes with the largest shares of the heat on this mesh of 441 wavevectors, each with its number of equivalent wavevectors, its frequency, speed and lifetime, and their joint share: branch 3 at q = (0, 1/7, 0), ×2, 24 cm⁻¹, 3.3 km/s, 17 ps, 4.1%; branch 3 at q = (1/7, 0, 0), ×2, 22 cm⁻¹, 3.4 km/s, 16 ps, 3.5%; branch 3 at q = (0, 0, 1/9), ×2, 22 cm⁻¹, 3.8 km/s, 13 ps, 3.0%; branch 4 at q = (0, 1/7, 1/9), ×4, 30 cm⁻¹, 3.0 km/s, 7.9 ps, 2.4%; branch 1 at q = (1/7, 1/7, 1/9), ×8, 16 cm⁻¹, 1.4 km/s, 19 ps, 2.2%; branch 2 at q = (1/7, 1/7, 1/9), ×8, 17 cm⁻¹, 1.6 km/s, 14 ps, 2.1%; branch 3 at q = (1/7, 0, 1/9), ×4, 28 cm⁻¹, 3.2 km/s, 6.1 ps, 1.9%; branch 2 at q = (0, 1/7, 1/9), ×4, 15 cm⁻¹, 1.6 km/s, 21 ps, 1.9%. The modes nearest Γ also stand for the longer waves that the mesh misses, so their shares, and those of the lowest frequencies, depend on the mesh. The four-phonon rates are sampled at random, so the lifetime and share of a mode that is scattered mostly that way can be far off.", "It would be 27% higher without four-phonon scattering, the same with one isotope of each element, and 1% lower by relaxation times, which treat every collision as resisting the flow. Tunnelling between modes gives 26% of it, or 0.18 W/(m K), which is left out of the shares of the heat above. Our own correction for the longest sound waves, which phono3py's mesh samples poorly, gives 9% of the conductivity. In grains of 100 nm, whose walls scatter every phonon, it is 0.60 W/(m K), or 90% as much. That includes 0.18 W/(m K) of tunnelling, which was calculated again with the walls' scattering added to the modes' widths. Of the heat in those grains, tunnelling aside, half is carried below 35 cm⁻¹ and nine tenths below 101, and the lowest three branches carry 44%. With tunnelling, the conductivity within such a grain is 0.64 W/(m K) along a, 0.51 along b and 0.65 along c. Tunnelling isn't calculated again for the mean values without four-phonon scattering and with one isotope of each element, but is held at 0.18 W/(m K).", "By the fitted force constants, the lowest optical mode at Γ is 27 cm⁻¹, moving the atoms mostly along a, with 58% of its kinetic energy on Bi and 37% on Se (35% on Se3); and the lowest mode of the waves that double the cell, at q = (0, 0, 1/2), is 22 cm⁻¹, moving the atoms mostly along a, with 46% of its kinetic energy on Se (25% on Se3 and 11% on Se1), 34% on Bi and 21% on Cu (17% on Cu2). Under 40 cm⁻¹ the fit can be off by tens of cm⁻¹, and can hide a weak instability. A mode can be low because its atoms are heavy, so these shares needn't show which atom is held most loosely.", "At 600 K its phonons are strongly damped. Heat then also shifts their frequencies, which is left out, and can change the value by a third or more.", "A separate calculation of its harmonic spectrum, by frozen waves, found no imaginary mode at its own wavevectors.", "The remaining notes are on the crystal's structure and ground state.", "Another structure of this formula, one built by analogy with a form of Cu₃SbSe₄, in space group I-42m, lies 9 meV per atom below the crystal."]}, "run_times": {"this_property": ["Drawing of randomly displaced supercells: 1 s on 4 vCPUs (AMD EPYC).", "r²SCAN single point, 90 runs: from 31 s (48 atoms, 24 k-points) to 4.7 min (80 atoms, 36 k-points) on 16 vCPUs, summing to 2.3 h.", "phono3py and FourPhonon, phonon Boltzmann transport with three-phonon scattering and randomly sampled four-phonon processes, after a fit of force constants to given forces (16 atoms, 441 three-phonon q-points): 2.9 min on 16 vCPUs (AMD EPYC).", "Together these used 38 vCPU-hours."]}}